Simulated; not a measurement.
{"formula": "CrSiTe3", "space_group": "R-3", "property": "orbital make-up of the electronic states", "method": {"name": "r²SCAN+rVV10, with Löwdin's projections of the states", "program": "our DFT code", "known_error": "In our tests on 61 crystals, our DFT code and VASP agreed within 0.05 eV on a centre and 1 point on a share nine times in ten, but another choice of orbitals often changes a share by 10 to 60% of itself, and typically moves a centre by 0.1 eV, or by 0.3 for an early metal's d and 0.7 for a metal's p."}, "notes": ["Our DFT code projects the states on free atoms' orbitals, made orthogonal by Löwdin's method, and our own script averages over energy, so counts and shares are approximate.", "A shell's centre is the mean energy of the middle 80% of its filled states, over all its element's atoms, and its marks are the means around their 10% and 90% points. Its count includes its share of the bonds, so a formally empty shell has one too.", "Energies are from the valence-band top, and states are counted down to −17 eV. A shell may have gaps between its marks, so its centre is a mean and needn't be a level. Weight in a distant band can pull a mark far out, and the centre too.", "The shares of the highest filled and the lowest empty state are means over any states that are degenerate with them. Those within 0.3 eV can differ, since a flatter band nearby can outweigh that state.", "The rest of the states lies in shells that aren't named, such as most elements' outer s, or in no orbital, as between the atoms. Most metals' empty p shells aren't projected on, so their neighbours' counts and shares take in part of that weight.", "These states are calculated without spin–orbit coupling, which would split Te 5p.", "The remaining notes are on the crystal's structure and ground state.", "Without a U, the gap in r²SCAN+rVV10 of a compound with moments on an open d shell can be several times too narrow.", "With spin–orbit coupling a gap in r²SCAN+rVV10 is usually too narrow, so it needn't be nearer the real one than the gap without.", "r²SCAN+rVV10 can choose the wrong magnetic order, or give one to a crystal that really has none."], "values": {"filled_shells": {"Cr 3d": {"electrons_per_atom": 4.8, "centre_eV": -1.99, "lower_mark_eV": -3.7, "upper_mark_eV": -1.1}, "Si 3p": {"electrons_per_atom": 2.6, "centre_eV": null, "lower_mark_eV": null, "upper_mark_eV": -1.4}, "Te 5s": {"electrons_per_atom": 1.8, "centre_eV": -10.98, "lower_mark_eV": -12.3, "upper_mark_eV": -6.1}, "Te 5p": {"electrons_per_atom": 4.3, "centre_eV": -2.57, "lower_mark_eV": -5.1, "upper_mark_eV": -0.8}}, "shares_within_0.3_eV_of_the_valence_band_top_percent": {"Te 5p": 85, "Cr 3d": 6, "Si 3p": 3, "Te 5s": 1, "the rest": 5}, "shares_within_0.3_eV_of_the_conduction_band_bottom_percent": {"Cr 3d": 46, "Te 5p": 37, "Si 3p": 7, "Te 5s": 6, "the rest": 5}, "shares_of_the_highest_filled_state_percent": {"Te 5p": 87, "Si 3p": 4, "Te 5s": 2, "Cr 3d": 2, "the rest": 6}, "shares_of_the_lowest_empty_state_percent": {"Cr 3d": 51, "Te 5p": 30, "Te 5s": 8, "Si 3p": 7, "the rest": 5}, "other_spins_edge_below_the_valence_band_top_eV": 0.11, "other_spins_edge_above_the_conduction_band_bottom_eV": 0.35, "top_and_bottom_have_opposite_spins": false}, "structure": {"cell": {"a": 6.81, "c": 20.848}, "sites": [["Cr", "6c", 0, 0, 0.166], ["Si", "6c", 0, 0, 0.4455], ["Te", "18f", 0.0023, 0.3612, 0.4174]], "relaxed_in": "r²SCAN+rVV10", "starting_structure": "a calculated one from the Materials Project"}, "ground_state": {"method": "r²SCAN+rVV10", "program": "our DFT code", "energy_above_hull_meV_per_atom": 0, "magnetic_order": "ferromagnetic"}, "notes_on_the_results": {"notes": ["Part of Si 3p lies far down, among the s bands, which pull its lower mark down to −11.3 eV, and can pull its centre too, which comes out at −4.68 eV, so neither is given as a value."]}, "run_times": {"this_property": ["Our DFT code, r²SCAN+rVV10 single point with density of states (10 atoms, 5×5×5 k-mesh, 10×10×10 k-mesh for the density of states, spin-polarised): 29 s on 16 vCPUs (AMD EPYC)."]}}